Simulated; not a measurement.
{"formula": "Sc2V2Ge2C", "space_group": "I4/mmm", "property": "Bader charges", "method": {"name": "r²SCAN, with Bader's analysis of the density", "program": "our DFT code", "known_error": "In our tests on over 100 crystals, our DFT code's and VASP's mean charges of an element differed by 0.01 e in the median, and by about 0.3 e at most, in perchlorates, where our DFT code's match a calculation with all the electrons."}, "notes": ["A Bader charge is not an oxidation state: in a salt it's usually smaller, and in an alloy it also counts how the atoms share the space.", "Our own script averages the atoms' charges, and gives any maximum of the density on a bond between two like atoms of a non-metal or metalloid to those atoms.", "Electrons between the atoms, as in an electride, count as an atom's unless the density has a maximum there.", "The remaining notes are on the crystal's structure and ground state.", "r²SCAN can give a metal moments that are too large, or that the real one lacks, and can choose the wrong order."], "caution": "The crystal's structure or ground state is in some doubt; see the notes after the results.", "values": {"mean_charges_e": {"Sc": 1.56, "V": 1.09, "Ge": -1.68, "C": -1.93}, "mean_basin_volumes_Å3": {"Sc": 11.6, "V": 10.2, "Ge": 27.5, "C": 11.7}}, "structure": {"cell": {"a": 3.986, "c": 13.919}, "sites": [["Sc", "4e", 0, 0, 0.163], ["V", "4c", 0, 0.5, 0], ["Ge", "4e", 0, 0, 0.3687], ["C", "2a", 0, 0, 0]], "relaxed_in": "r²SCAN", "starting_structure": "a calculated one from the Alexandria database"}, "ground_state": {"method": "r²SCAN", "program": "our DFT code", "energy_above_hull_meV_per_atom": 0, "magnetic_order": "antiferromagnetic"}, "notes_on_the_results": {"notes": ["The remaining notes are on the crystal's structure and ground state.", "In its magnetic order, a distortion shifts atoms by up to 0.02 Å, which is averaged out in the structure that is given."]}, "run_times": {"this_property": ["Our DFT code, r²SCAN single point with Bader charges (28 atoms, 245 k-points, spin-polarised): 2.6 min on 16 vCPUs (AMD EPYC)."]}}